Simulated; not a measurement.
{"formula": "HgCd3Te4", "space_group": "P-4m2", "property": "Seebeck coefficient against doping and temperature", "of": {"carriers": "holes"}, "method": {"name": "Boltzmann equation at a constant relaxation time, on HSE06's bands with spin–orbit coupling, as our own script fitted them to its levels and r²SCAN's", "program": "The DFT code and BoltzTraP2 26.3.1", "known_error": "In our tests on 16 doped crystals with gaps under 1 eV in r²SCAN, it missed 66 measured coefficients by 20 μV/K in the median, and nine in ten by under 70. Our checks add no k-points between the lines that a note describes, so a value can occasionally be off by several times what they show, above all where many bands cross near an edge, as in a supercell."}, "notes": ["Each mass is that of one parabolic band with as many holes and the same conductivity or Seebeck coefficient.", "The values without an axis are for grains of all orientations side by side.", "While one sign of carrier conducts, the coefficient depends on how the relaxation time changes with energy, and not on its length. The second set of values has scattering in proportion to the density of states, which in doped crystals missed measurements by more, nearly always falling short, and sometimes had the wrong sign.", "The highest power factor is sought among the dopings of 10¹⁷ to 10²¹ per cm³ that give the coefficient the carriers' own sign, and leave the Fermi level within 0.5 eV of the gap.", "Doping only moves the Fermi level in the static crystal's bands, which is crude at 10²¹ per cm³. Phonon drag and polarons are left out, and whether the crystal can be so doped or so heated isn't calculated.", "The remaining notes are on the crystal's structure and ground state.", "The ground state's two gaps alone don't show whether spin–orbit coupling has inverted the bands.", "Without spin–orbit coupling, a narrow gap in r²SCAN+rVV10 of a compound of Sb, Te, Hg or Tl can be too wide as well as too narrow.", "With spin–orbit coupling a gap in r²SCAN+rVV10 is usually too narrow, unless the bands are inverted, so it needn't be nearer the real one than the gap without."], "caution": "Some of these results are doubtful; see the notes after them.", "structure": {"cell": {"a": 4.611, "c": 13.03}, "sites": [["Hg", "1a", 0, 0, 0], ["Cd", "1d", 0, 0, 0.5], ["Cd", "2f", 0.5, 0.5, 0.2501], ["Te", "2g", 0, 0.5, 0.1256], ["Te", "2g", 0, 0.5, 0.625]], "relaxed_in": "r²SCAN+rVV10", "starting_structure": "a calculated one from the Alexandria database"}, "values": {"net_doping_per_cm3": [1e+18, 1e+19, 1e+20, 1e+21], "seebeck_coefficient_microvolt_per_K": {"300 K": [454, 260, 98, 33], "600 K": [546, 349, 165, 57], "900 K": [556, 402, 213, 81]}, "seebeck_coefficient_with_scattering_by_density_of_states_microvolt_per_K": {"300 K": [403, 212, 62, 9], "600 K": [489, 295, 116, 18], "900 K": [-48, 334, 157, 29]}, "seebeck_coefficient_by_axis_microvolt_per_K": {"a": {"300 K": [455, 261, 99, 27], "600 K": [549, 352, 170, 55], "900 K": [565, 410, 221, 81]}, "c": {"300 K": [454, 260, 96, 67], "600 K": [538, 341, 154, 69], "900 K": [538, 386, 194, 82]}}, "conductivity_over_relaxation_time_1e18_per_ohm_m_s": {"300 K": [0.056, 0.56, 5.3, 34], "600 K": [0.053, 0.52, 5.0, 35], "900 K": [0.05, 0.48, 4.6, 35]}, "conductivity_over_relaxation_time_by_axis_1e18_per_ohm_m_s": {"a": {"300 K": [0.057, 0.57, 5.4, 43], "600 K": [0.054, 0.53, 5.2, 42], "900 K": [0.052, 0.5, 4.9, 40]}, "c": {"300 K": [0.055, 0.55, 5.2, 16], "600 K": [0.051, 0.5, 4.7, 21], "900 K": [0.046, 0.44, 4.1, 23]}}, "undoped_seebeck_coefficient_microvolt_per_K": {"600 K": -500, "900 K": -330}, "undoped_seebeck_coefficient_with_scattering_by_density_of_states_microvolt_per_K": {"600 K": -696, "900 K": -460}, "undoped_seebeck_coefficient_by_axis_microvolt_per_K": {"a": {"600 K": -497, "900 K": -323}, "c": {"600 K": -507, "900 K": -346}}, "undoped_conductivity_over_relaxation_time_1e18_per_ohm_m_s": {"600 K": 0.00092, "900 K": 0.025}, "undoped_conductivity_over_relaxation_time_by_axis_1e18_per_ohm_m_s": {"a": {"600 K": 0.00093, "900 K": 0.025}, "c": {"600 K": 0.0009, "900 K": 0.024}}, "undoped_carriers_of_each_sign_per_cm3": {"600 K": 2600000000000000.0, "900 K": 7.7e+16}, "fermi_level_below_the_valence_band_top_eV": {"300 K": [-0.07, 0.0, 0.1, 0.4], "600 K": [-0.2, -0.07, 0.07, 0.39], "900 K": [-0.35, -0.17, 0.03, 0.38]}, "conductivity_mass_in_electron_masses": {"300 K": [0.5, 0.5, 0.53, 0.84], "600 K": [0.54, 0.54, 0.56, 0.81], "900 K": [0.58, 0.59, 0.61, 0.81]}, "seebeck_mass_in_electron_masses": {"300 K": [0.74, 0.74, 0.75, 1.1], "600 K": [0.75, 0.75, 0.76, 0.97], "900 K": [0.76, 0.76, 0.77, 0.94]}, "highest_power_factor_over_relaxation_time_1e10_W_per_m_K2_s": {"300 K": 5.3, "600 K": 14, "900 K": 23}, "doping_at_that_power_factor_per_cm3": {"300 K": 6e+19, "600 K": 1e+20, "900 K": 3e+20}, "seebeck_coefficient_at_that_power_factor_microvolt_per_K": {"300 K": 132, "600 K": 146, "900 K": 147}, "gap_of_these_bands_eV": 0.84}, "ground_state": {"method": "r²SCAN+rVV10", "program": "dft", "energy_above_hull_meV_per_atom": 3, "magnetic_order": "none"}, "notes_on_the_results": {"notes": ["The bands are r²SCAN's, corrected by a fit to HSE06's own levels at 36 k-points. Near the edges the fit misses a point that is left out of it by about 2 meV, on average.", "The bands have a gap of 0.84 eV, against a gap of 0.49 eV in r²SCAN with spin–orbit coupling.", "The sums count the calculated bands' states within 1.2 eV of the band edges, with BoltzTraP2's limit on the Fermi function's argument (fd._FD_XMAX) set to 60. For the second set, our script finds the mean squared velocity at each energy in bins of 0.005 meV, on up to eight randomly shifted k-meshes.", "BoltzTraP2 interpolated the bands from 320 k-points that symmetry leaves distinct, and misses further points near the edges by about 1 meV. The crystal's lattice planes lie up to 13.0 Å apart, so each k-point near a band edge was put on a line of 16 across the zone, at right angles to those planes. As a check, the sums were repeated with lines of half as many, and with a Fourier series that is smoother from one line to the next, each time with other random shifts. That changes the given tables of Seebeck coefficients and conductivities by 4% or less, with a coefficient's size taken as at least 86 μV/K and at most 500.", "The undoped crystal's own electrons and holes change the coefficient by 10 μV/K or more up to 10¹⁸ per cm³ at 900 K, and the second set's often at heavier doping and lower temperature too. Those values hang on the gap, and on giving electrons and holes the same relaxation time.", "The undoped values hang on the gap, and the coefficient above all on the assumption that electrons and holes have the same relaxation time. At 600 and 900 K they hold only for a perfect crystal, since a real one's defects can outnumber so few carriers. At 300 K so few carriers cross the gap that they aren't given."]}, "run_times": {"this_property": ["r²SCAN single point, 2 runs (8 atoms): 8 s (32 k-points) and 12 s (128 k-points) on 4 vCPUs (AMD EPYC).", "r²SCAN single point with band energies, 2 runs (8 atoms, 100 k-points): 11 s (bands at 3 k-points) and 29 s (bands at 63 k-points) on 4 vCPUs (AMD EPYC).", "r²SCAN+SOC single point with band energies, 9 runs (8 atoms, 100 k-points): from 15 s (bands at 6 k-points) to 45 s (bands at 74 k-points) on 16 vCPUs, summing to 4.5 min.", "Gaussian-process model of a hybrid's correction to the bands, 3 runs: 1 to 2 s each on 4 vCPUs (AMD EPYC), summing to 5 s.", "HSE06+SOC single point with band energies, 2 runs (8 atoms, 16 k-points, light settings): 3.9 min (bands at 12 k-points) and 6.3 min (bands at 18 k-points) on 16 vCPUs (AMD EPYC).", "BoltzTraP2, band interpolation and Boltzmann transport, 3 runs (8 atoms, 10 bands): from 13 s to 17 s (both of those: 320 irreducible k-points) on 4 vCPUs (AMD EPYC), summing to 44 s.", "Together these used 4.1 vCPU-hours."]}}